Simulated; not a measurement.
{"formula": "BaNd2Mn2O7", "space_group": "I4/mmm", "property": "vacancy", "of": {"defect": "O vacancy", "site": ["O", "2b", 0, 0, 0.5], "charge": 0}, "method": {"name": "r²SCAN+U (U = 1.7 eV on Mn) supercell, relaxed in a fixed cell", "program": "our DFT code", "known_error": ""}, "notes": ["It is in a ferromagnetic supercell of 108 atoms that repeats every 11.7 Å.", "The crystal is a metal, so the vacancy's electrons weren't started on chosen atoms, where a U might hold them.", "The 4f electrons of Nd are held in the core, so their moments are left out, and their number can't change beside a vacancy.", "With a U, the energy of elemental O has a shift that is fitted to measured formation enthalpies.", "In the compound the chemical potential of O is at most its element's, and wherever it is lower, the vacancy costs less by as much.", "An element's sites are numbered in the order in which the structure lists them.", "The remaining notes are on the crystal's structure and ground state.", "Nd is calculated as trivalent, with its 4f electrons held in the core, so their moment and levels are left out. Its PAW file is pslibrary's, regenerated with an added f projector that was set by agreement with VASP.", "r²SCAN+U can choose the wrong magnetic order, or give one to a crystal that really has none."], "caution": "The crystal's structure or ground state is in some doubt; see the notes after the results.", "values": {"formation_energy_with_its_atom_put_in_its_element_eV": 3.75, "the_same_with_no_atom_moved_eV": 4.5, "element_as": "O₂'s fitted energy", "change_of_net_moment_without_4f_moments_muB": 2.0}, "structure": {"cell": {"a": 3.91, "c": 20.527}, "sites": [["Ba", "2a", 0, 0, 0], ["Nd", "4e", 0, 0, 0.1819], ["Mn", "4e", 0, 0, 0.4005], ["O", "2b", 0, 0, 0.5], ["O", "4e", 0, 0, 0.2942], ["O", "8g", 0, 0.5, 0.1077]], "relaxed_in": "r²SCAN+U (U = 1.7 eV on Mn)", "starting_structure": "a calculated one from the Materials Project"}, "ground_state": {"method": "r²SCAN+U", "program": "our DFT code", "energy_above_hull_meV_per_atom": 6, "magnetic_order_without_4f_moments": "ferromagnetic", "kind_of_order_is_decided_in_this_method": false}, "notes_on_the_results": {"notes": ["Of the sites that DFT relaxed, the cheapest is O1.", "Relaxing moves the nearest atoms: 2 Mn by 0.18 Å outwards.", "A learned potential (PET-OMat) finds the crystal itself ready to distort, which may be its own error, so DFT started from the undistorted crystal. Other minima weren't looked for, and one may be lower. Also relaxed: O3, 0.16 eV higher (its largest move is O's 0.43 Å); O2, 0.95 eV higher (its largest move is O's 0.36 Å). That comparison is only on the relaxation's coarser k-points.", "The remaining notes are on the crystal's structure and ground state.", "The magnetic order is undecided, since the lowest states are too close to rank with confidence.", "The Mn ions lie on a symmetry axis and, by a rough count from the net moment, may have their d level partly filled, and no run started from a Jahn–Teller distortion that alternates from ion to ion. So r²SCAN+U could have missed a gap that needs such a distortion, or an order of the orbitals or charges.", "The crystal comes out as a metal with its U, which suits insulators: a U favours moments, and an order of charges or orbitals that would open a gap can be missed."]}, "run_times": {"this_property": ["The learned potential PET-OMat, relaxations of a supercell with a vacancy (107 atoms, 3 defect positions): 85 s on 16 vCPUs (AMD EPYC).", "Our DFT code, r²SCAN+U relaxation in a fixed cell, 4 runs (16 k-points, spin-polarised): from 54 s (108 atoms, 5 steps) to 10 min (107 atoms, 15 steps) on 16 vCPUs (AMD EPYC), summing to 21 min.", "Our DFT code, r²SCAN+U single point, 3 runs (spin-polarised): from 17 s (12 atoms, 1,125 k-points) to 3.8 min (107 atoms, 5×5×5 k-mesh) on 16 vCPUs (AMD EPYC), summing to 5.6 min.", "Our DFT code, r²SCAN+U single point (12 atoms, 144 k-points, spin-polarised): 16 s on 4 vCPUs (AMD EPYC).", "Together these used 7.4 vCPU-hours.", "Its runs, timed or not, include those on the perfect crystal, but not any shared ones behind its element's energy."]}}